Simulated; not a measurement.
{"formula": "Fe2Te3S", "space_group": "Pm", "property": "band gap", "method": {"name": "HSE06, without phonons or spin–orbit coupling", "program": "dft", "known_error": "In our tests HSE06 left no gap in two magnets that are measured to have one of about 1 eV or more."}, "notes": ["The calculation keeps the crystal's symmetry, so it could miss a gap that needs orbitals or charges to order, or atoms to pair.", "The remaining notes are on the crystal's structure and ground state.", "Without a U, r²SCAN can turn an insulating sulfide or selenide with moments into a metal, as r²SCAN did GaV₄S₈ in our tests, though most such metals had no gap in HSE06 either.", "r²SCAN can give a metal moments that are too large, or that the real one lacks, and can choose the wrong order."], "caution": "Some of these results are doubtful; see the notes after them.", "structure": {"cell": {"a": 5.7, "b": 3.73, "c": 6.707, "beta": 100.08}, "sites": [["Fe", "1a", 0, 0, 0], ["Fe", "1b", 0.4491, 0.5, 0.4524], ["Te", "1a", 0.1831, 0, 0.6201], ["Te", "1a", 0.7548, 0, 0.3373], ["Te", "1b", 0.6866, 0.5, 0.8362], ["S", "1b", 0.2236, 0.5, 0.1362]], "relaxed_in": "r²SCAN", "starting_structure": "a calculated one from the Open Quantum Materials Database"}, "values": {"band_gap_eV": 0.0}, "ground_state": {"method": "r²SCAN", "program": "dft", "energy_above_hull_meV_per_atom": 127, "band_gap_eV": 0.0, "band_gap_with_spin_orbit_eV": 0.0, "magnetic_order": "ferrimagnetic"}, "notes_on_the_results": {"notes": ["Neither spin has a gap at the Fermi level in HSE06.", "HSE06's state is the lower of two that were found with the d or f orbitals filled differently, by 12 meV per atom."]}, "run_times": {"this_property": ["HSE06 single point with band energies, 2 runs (6 atoms, 120 k-points, bands at 10 k-points, spin-polarised): 65 s to 1.7 min each on 16 vCPUs (Intel Xeon).", "PBEsol+U single point, 2 runs (6 atoms, 24 k-points, spin-polarised): 13 s each on 4 vCPUs (Intel Xeon).", "PBEsol+U search for the lowest filling of the orbitals (6 atoms, 24 k-points, spin-polarised, light settings): 2.1 min on 4 vCPUs (Intel Xeon).", "Together these used 55 vCPU-minutes."]}}